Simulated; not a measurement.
{"formula": "GaSe", "space_group": "R3m", "property": "lattice thermal conductivity", "of": {"temperature_K": 600}, "method": {"name": "the phonons' Boltzmann equation with three-phonon, four-phonon and isotope scattering, and wave-like tunnelling between branches, on forces from r²SCAN+rVV10", "program": "The DFT code, phono3py 4.13 and FourPhonon 1.3, with our own scripts for the force constants", "known_error": "In our test of r²SCAN+rVV10 near 300 K on 14 crystals of layers or chains, and none of molecules, it was typically a factor of 1.4 from the measured value, and mostly too high."}, "notes": ["The conductivity is a mean over directions, for the perfect lattice as it is at 0 K, whether or not that survives to this temperature.", "The force constants were fitted to the forces in 150 randomly displaced supercells, with Born charges found by perturbation theory with r²SCAN.", "Across weak bonds the value is the least sure: in three layered crystals, other random supercells moved it by 11 to 24%, and the ratio of the best direction to the worst by up to 37%.", "The strongest bonds set the cubic forces' share, which says little of a loosely held atom.", "The carriers' medians are weighted by the heat that each mode carries, and that of the free path needn't be the product of the other two. These medians follow whichever modes still carry the heat, so more scattering can raise them.", "The carriers' speed along a direction is only its part that way, and the figures that name no direction are of the mean.", "Branches are counted from the lowest at each wavevector.", "The phonons' mesh has 3,969 wavevectors, and a listed mode's share of the heat is that of all its equivalent wavevectors together. The modes nearest Γ also stand for the longer waves that the mesh misses, so their shares, and those of the lowest frequencies, depend on the mesh. The four-phonon rates are sampled at random, so the lifetime and share of a mode that is scattered mostly that way can be far off.", "Tunnelling between branches is in the conductivity, and is left out of the shares of the heat and of the medians. Tunnelling isn't calculated again for any figure in grains, with one isotope or without four-phonon scattering.", "The grains' walls are taken to scatter every phonon.", "Wavevectors q are in the reciprocal axes of the conventional cell.", "The remaining notes are on the crystal's structure and ground state.", "The gap in r²SCAN+rVV10 is typically 20 to 30% too narrow, by our tests."], "values": {"conductivity_W_per_m_K": 7.9, "conductivity_by_axis_W_per_m_K": {"a": 11, "b": 11, "c": 0.91}, "isotopically_pure_conductivity_W_per_m_K": 8.1, "conductivity_in_100_nm_grains_W_per_m_K": 4.8, "lattice_thermal_diffusivity_mm2_per_s": 4.8, "isochoric_heat_capacity_MJ_per_m3_K": 1.66, "heat_carriers": {"median_free_path_nm": 54, "median_speed_km_per_s": 2.2, "median_lifetime_ps": 21, "percent_of_heat_capacity_that_carries_half_the_heat": 2.2}, "heat_carriers_along_the_best_direction": {"median_speed_km_per_s": 1.9, "median_lifetime_ps": 20, "percent_of_heat_capacity_that_carries_half_the_heat": 1.6}, "heat_carriers_along_the_worst_direction": {"median_speed_km_per_s": 1.3, "median_lifetime_ps": 41, "percent_of_heat_capacity_that_carries_half_the_heat": 0.11}, "frequency_below_which_heat_is_carried_cm-1": {"50%": 53, "90%": 104}, "percent_of_heat_by_frequency_cm-1": {"0 to 20": 7, "20 to 40": 27, "40 to 60": 26, "60 to 80": 16, "80 to 100": 11, "100 to 120": 10, "over 120": 2}, "percent_of_heat_by_branch": {"1": 17, "2": 28, "3": 34, "4": 10, "5": 9, "6": 1, "7 to 12": 1}, "modes_that_carry_the_most_heat": [{"branch": 3, "at": "q = (1/21, 0, 0)", "equivalent_wavevectors": 6, "frequency_cm-1": 23, "speed_km_per_s": 4.5, "lifetime_ps": 110, "percent_of_heat": 3.6}, {"branch": 3, "at": "q = (0, 1/21, 1/3)", "equivalent_wavevectors": 6, "frequency_cm-1": 23, "speed_km_per_s": 4.2, "lifetime_ps": 100, "percent_of_heat": 2.6}, {"branch": 2, "at": "q = (1/21, 0, 0)", "equivalent_wavevectors": 6, "frequency_cm-1": 13, "speed_km_per_s": 2.6, "lifetime_ps": 160, "percent_of_heat": 1.8}, {"branch": 3, "at": "q = (1/21, 0, 1/3)", "equivalent_wavevectors": 6, "frequency_cm-1": 24, "speed_km_per_s": 4.3, "lifetime_ps": 64, "percent_of_heat": 1.7}, {"branch": 3, "at": "q = (1/21, 1/21, 1/3)", "equivalent_wavevectors": 12, "frequency_cm-1": 38, "speed_km_per_s": 4.0, "lifetime_ps": 43, "percent_of_heat": 1.6}, {"branch": 3, "at": "q = (2/21, 0, 0)", "equivalent_wavevectors": 6, "frequency_cm-1": 44, "speed_km_per_s": 4.1, "lifetime_ps": 59, "percent_of_heat": 1.2}, {"branch": 3, "at": "q = (1/21, 1/21, 0)", "equivalent_wavevectors": 6, "frequency_cm-1": 37, "speed_km_per_s": 4.1, "lifetime_ps": 55, "percent_of_heat": 1.2}, {"branch": 3, "at": "q = (0, 2/21, 1/3)", "equivalent_wavevectors": 6, "frequency_cm-1": 44, "speed_km_per_s": 4.1, "lifetime_ps": 58, "percent_of_heat": 1.1}], "heat_capacity_weighted_anharmonic_linewidth_percent_of_frequency": 1.7, "cubic_forces_at_classical_thermal_displacements_percent_of_harmonic": 24, "four_phonon_percent_of_heat_carrying_phonons_scattering": 18, "tunnelling_percent_of_conductivity": 1}, "structure": {"cell": {"a": 3.755, "c": 24.095}, "sites": [["Ga", "3a", 0, 0, 0], ["Ga", "3a", 0, 0, 0.1009], ["Se", "3a", 0, 0, 0.2853], ["Se", "3a", 0, 0, 0.4823]], "relaxed_in": "r²SCAN+rVV10", "starting_structure": "a calculated one from the Materials Project"}, "ground_state": {"method": "r²SCAN+rVV10", "program": "dft", "energy_above_hull_meV_per_atom": 0, "magnetic_order": "none"}, "notes_on_the_results": {"notes": ["The conductivity would be 27% higher without four-phonon scattering, and 13% lower in the relaxation-time approximation.", "Our own correction for the longest sound waves, which phono3py's mesh samples poorly, gives 6% of the conductivity.", "A separate calculation of its harmonic spectrum, by frozen waves, found no imaginary mode at its own wavevectors."]}, "run_times": {"this_property": ["Drawing of randomly displaced supercells: 1 s on 4 vCPUs (AMD EPYC).", "r²SCAN+rVV10 single point, 62 runs: from 11 s (20 atoms, 20 k-points) to 48 s (32 atoms, 12 k-points) on 16 vCPUs, summing to 24 min.", "r²SCAN+rVV10 single point, 92 runs: from 21 s (16 atoms, 18 k-points) to 99 s (28 atoms, 2×2×2 k-mesh) on 4 vCPUs (AMD EPYC), summing to 79 min.", "r²SCAN DFPT permittivity and Born charges with their ground state (4 atoms, 256 k-points, 1,176-point k-mesh for the field's response in a reduced basis): 5.2 min on 4 vCPUs (AMD EPYC).", "phono3py and FourPhonon, phonon Boltzmann transport with three-phonon scattering and randomly sampled four-phonon processes, after a fit of force constants to given forces (4 atoms, 3,969 three-phonon q-points): 4.9 min on 16 vCPUs (Intel Xeon).", "Together these used 13 vCPU-hours."]}}